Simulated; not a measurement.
{"formula": "Sn2P2Se6", "space_group": "P2_1/c", "property": "the gap in a hybrid that is tuned to an exact condition in this crystal", "method": {"name": "an optimally tuned hybrid, starting from the crystal as relaxed in r²SCAN+rVV10", "program": "Our DFT code; Quantum ESPRESSO 7.5 and the patched development version 8.0dev_s227 for the tuning; Wannier90 4.0.3", "run_in": "an optimally tuned hybrid with spin–orbit coupling", "in_general": "It is a PBE-based variant of Wing et al.'s hybrid (arXiv:2012.03278). Exact exchange has a share 1/ε∞ at long range. At short range it is tuned until removing an electron from a valence Wannier function costs its level's depth. Elements beyond Ni bring spin–orbit coupling. On 16 simple solids' measured cells, ours missed measured gaps by 0.13 eV on average, 0.4 at worst, allowing for omitted zero-point motion. Quantum ESPRESSO gives the energies, Wannier90 the function, pydefect the images' term and our DFT code the bands. Our own scripts find the share and the function's level and spread, and take spin–orbit coupling and off-mesh edges from a simpler hybrid.", "caveats": ["With r²SCAN's permittivity in place of a hybrid's, this version's gaps lay 0.1 eV under the published method's on average in 16 solids, and 0.3 eV under at most."]}, "notes": ["The crystal as relaxed in r²SCAN+rVV10 was calculated, with no atom moved, in a hybrid based on PBE whose share of exact exchange changes smoothly with the distance between electrons, from one value to another, and is half-way at 1.3 Å. That distance, set by a range parameter of 0.2 per bohr, is held fixed. Quantum ESPRESSO and Wannier90 tuned the share, and our DFT code gave the bands.", "Its formula, as written here, counts as 2 formula units."], "structure": {"cell": {"a": 6.852, "b": 7.673, "c": 11.909, "beta": 124.36}, "sites": [["Sn", "4e", 0.2482, 0.128, 0.2891], ["P", "4e", 0.1224, 0.6062, 0.0673], ["Se", "4e", 0.1048, 0.1881, 0.9412], ["Se", "4e", 0.2912, 0.6985, 0.9646], ["Se", "4e", 0.3783, 0.0065, 0.7669]], "relaxed_in": "r²SCAN+rVV10", "starting_structure": "a measured one from the Crystallography Open Database"}, "values": {"band_gap_by_the_optimally_tuned_hybrid_in_eV": 1.81, "excess_of_the_least_direct_gap_over_the_band_gap_by_the_optimally_tuned_hybrid_in_eV": 0.17, "tuned_share_of_exact_exchange_at_short_range_in_%": 27.3, "spread_of_the_Wannier_function_that_it's_tuned_on_in_Å²": 2.86}, "notes_on_the_results": {"notes": ["At long range the share is 10.0%, the inverse of the electronic permittivity, which by perturbation theory in r²SCAN is 9.98, the mean of the principal values 9.42, 9.94 and 10.56.", "The share at short range was tuned on a Wannier function of the topmost isolated valence bands (8.5 per formula unit). Of the functions nearest to Se, which make up 99% of the levels near the valence top, it had the highest mean level in a first trial. Its centre is at Se, and its spread is 2.86 Å².", "In exact theory, taking an electron out of the highest filled level costs just that level's depth. A solid's bands are too spread out to show whether a hybrid obeys this, so it is asked of the function. In a cell of 40 atoms, with 0.21 eV added for the hole's periodic images, taking the electron out cost 0.06 eV more than the depth at a share of 24%, and 0.01 eV less than the depth at a share of 28%. A straight line through those gives the tuned share, 27.3%. An error of a tenth in the images' term would move that by 1.1 points.", "Band gap in the tuned hybrid, with spin–orbit coupling: 1.81 eV, indirect, from a point near k = (0, 0.3, 0) to a point near k = (0.42, 0, −0.75). The least direct gap is 1.98 eV, at a point near k = (0.42, 0, −0.75). Without the coupling the band gap is 1.85 eV. The change that the coupling makes was found on a coarser k-mesh. Here k is in the reciprocal axes of the conventional cell."]}, "run_times": {"this_calculation": ["Our DFT code, r²SCAN DFPT permittivity and Born charges with their ground state (20 atoms, 36 k-points, further k-points of its own for the field's response): 3.1 min on 16 vCPUs (AMD EPYC).", "pydefect, image-charge correction: 1 s on 4 vCPUs (AMD EPYC).", "Our DFT code, PBE-based global hybrid single point with band energies (20 atoms, 36 k-points, bands at 12 k-points): 4.0 min on 32 vCPUs (AMD EPYC).", "Our DFT code, PBE-based global hybrid single point with band energies (20 atoms, 8 k-points, bands at 10 k-points): 4.2 min on 16 vCPUs (Intel Xeon).", "Our DFT code, range-separated hybrid single point (20 atoms, 36 k-points): 2.1 min on 32 vCPUs (AMD EPYC).", "Our DFT code, range-separated hybrid single point (20 atoms, 8 k-points): 57 s on 16 vCPUs (AMD EPYC).", "Our DFT code, r²SCAN+SOC single point with band energies (20 atoms, 12 k-points, with a search for the band edges over many further k-points): 28 s on 16 vCPUs (Intel Xeon).", "Our DFT code, PBE-based global hybrid+SOC single point with band energies (20 atoms, 8 k-points, bands at 4 k-points): 14 min on 32 vCPUs (Intel Xeon)."]}}